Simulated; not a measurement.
{"formula": "Y2AgAl", "space_group": "P4/mmm", "property": "orbital make-up of the electronic states", "method": {"name": "r²SCAN, with Löwdin's projections of the states", "program": "our DFT code", "known_error": "In our tests on 61 crystals, our DFT code and VASP agreed within 0.05 eV on a centre and 1 point on a share nine times in ten, but another choice of orbitals often changes a share by 10 to 60% of itself, and typically moves a centre by 0.1 eV, or by 0.3 for an early metal's d and 0.7 for a metal's p."}, "notes": ["Our DFT code projects the states on free atoms' orbitals, made orthogonal by Löwdin's method, and our own script averages over energy, so counts and shares are approximate.", "A shell's centre is the mean energy of the middle 80% of its filled states, over all its element's atoms, and its marks are the means around their 10% and 90% points. Its count includes its share of the bonds, so a formally empty shell has one too.", "Energies are from the Fermi level, and states are counted down to −12 eV, or −17 for Y 4d and Al 3p. A shell may have gaps between its marks, so its centre is a mean and needn't be a level. Weight in a distant band can pull a mark far out, and the centre too.", "Densities of states are of both spins, and are converged to about 5%, except beside narrow peaks and in dips. Those at the Fermi level are averaged over about 0.1 eV, so beside a steep edge they take in its tail.", "The rest of the states lies in shells that aren't named, such as most elements' outer s, or in no orbital, as between the atoms. Most metals' empty p shells aren't projected on, so their neighbours' counts and shares take in part of that weight.", "The d shell of Y is wide enough to take in part of the neighbours' states, so its weight in the filled states and at the Fermi level can be too high."], "values": {"filled_shells": {"Y 4d": {"electrons_per_atom": 2.1, "centre_eV": -1.91, "lower_mark_eV": -5.1, "upper_mark_eV": -0.3}, "Ag 4d": {"electrons_per_atom": 9.7, "centre_eV": -5.22, "lower_mark_eV": -5.5, "upper_mark_eV": -4.7}, "Al 3p": {"electrons_per_atom": 2.3, "centre_eV": -1.93, "lower_mark_eV": -4.7, "upper_mark_eV": -0.5}}, "states_at_the_fermi_level_per_eV_per_atom": 0.56, "mean_states_per_eV_per_atom_in_ranges_from_the_fermi_level": {"−1.5 to 0 eV": 0.62, "−0.3 to 0 eV": 0.62, "0 to 0.3 eV": 0.58, "0 to 1.5 eV": 0.78}, "shares_at_the_fermi_level_percent": {"Y 4d": 68, "Al 3p": 15, "Ag 4d": 3, "the rest": 14}, "states_at_the_fermi_level_per_eV_per_atom_of_its_element": {"Y 4d": 0.75, "Ag 4d": 0.071, "Al 3p": 0.33}}, "structure": {"cell": {"a": 3.557, "c": 7.51}, "sites": [["Y", "2g", 0, 0, 0.2485], ["Ag", "1c", 0.5, 0.5, 0], ["Al", "1d", 0.5, 0.5, 0.5]], "relaxed_in": "r²SCAN", "starting_structure": "a calculated one from the Alexandria database"}, "ground_state": {"method": "r²SCAN", "program": "our DFT code", "energy_above_hull_meV_per_atom": 10, "magnetic_order": "none"}, "notes_on_the_results": {"notes": ["Within 1.5 eV of the Fermi level the density of states, per eV and atom and averaged over about 0.1 eV, is highest (1.29) at the upper end of that range. Within 1.5 eV of the Fermi level it is lowest (0.48) at the lower end of that range."]}, "run_times": {"this_property": ["Our DFT code, r²SCAN single point with density of states (4 atoms, 500 k-points, 2,916-point k-mesh for the density of states): 18 s on 4 vCPUs (AMD EPYC)."]}}